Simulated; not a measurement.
{"step": "HCOOH* → HCO* + OH*", "covered_by": "dmpd*, 2 in the cell, or 1.3 a nm²", "abbreviations": {"dmpd": "2,4-dimethylpentadienyl, C7H11"}, "face": "Ru(0001)", "about": "Part of a network of reactions for the thermal atomic layer deposition of Ru on itself. The slab was cut from the crystal at rev-vdW-DF2's lattice (a = 2.711, c = 4.276 Å), and is 6.4 Å thick, with its lowest 50% of atoms held. In rev-vdW-DF2's tests of this slab with Cl, CO and an adatom, a finer k-mesh than the energies' moved an energy of adsorption by up to 0.01 eV (0.5%), a wider cell (where the site was the same) by 0.01 eV (0.6%), and more held layers by 0.07 eV (3.3%), where the percentages are of those energies' mean size.", "method": "Plane-wave PAW DFT in our DFT code. rev-vdW-DF2 made the structures and vibrations, from starts that learned potentials proposed, and r²SCAN+rVV10, optB88-vdW and RPBE are single points on those structures. optB88-vdW is close kin to rev-vdW-DF2, so their agreement shows little. RPBE has no dispersion, so it binds large fragments too weakly, to the slab and to each other. A star marks what is adsorbed. Energies are electronic, with no zero-point energy unless they say so. PET-MAD ran with D3 dispersion. The slab is Ru100, with its lowest 50 atoms held, in a cell of 1.59 nm² by 25 Å, with a dipole correction. Its k-mesh is 2×2 shifted for structures and 3×3 shifted for energies, which are extrapolated from a Gaussian smearing of 0.2 eV. Each energy had a search for lower electronic states. rev-vdW-DF2's also tested for a magnet, and the other methods have spin only where it found one. In a bond or a structure the slab's atoms are marked (s) and the layer's (l), and z is from the slab's highest atom under the layer alone. Atoms count as bonded within 1.22 times the sum of their covalent radii plus 0.1 Å, and hollows of different stacking aren't told apart. Wavenumbers are with the slab held still, so by the reduced mass the stretch of a bond to one of its atoms is too low, by up to about half where that atom is much the lighter. The layer is held still too, so the stretch of a heavy atom's bond to one of its light atoms can be several times too low. The layer's copies are spectators, and whatever the equation names is added to them. Every structure has that same count, which stay whole on the slab but are arranged anew, and its energy is taken against the layer alone, as its own search arranged it, which needn't be the lowest way. What is added can squeeze the spectators into the rest of a small cell, which can cost more than on a wide face at this coverage. Only a metal atom that is added, bare or in a complex, may bond to spectators, and not if one of its ligands is their like. Any other bond to one counts as another species, and so as another step. Whether such a layer would form, or last at a process's temperature, isn't tested here. Each reactant and product is at its lowest found, in a cell of its own with the whole layer.", "the_layer_alone_in_rev-vdW-DF2": {"copies_by_their_bonds": {"C to 1 Ru (×3); C to 3 Ru (×2); H to 1 Ru": 2}}, "search": "The learned potential PET-MAD began 18 scans and 40 guesses with the bonds half made, tried tops in 64 further arrangements of the spectators, and refined the lowest. DFT tried 3 of its lowest paths, and a lower one may exist. Moves between sites, of the spectators too, are taken to be faster than the step.", "known_errors": ["Against 15 barriers of small molecules on Ru, Rh, Ir and NiAl, derived from measurements (three are those of functionals that match molecular beams, one of them RPBE), the mean absolute error was 0.41 eV (46% of the mean size) in rev-vdW-DF2, 0.50 (55%) in r²SCAN+rVV10, 0.35 (39%) in optB88-vdW and 0.16 (18%) in RPBE. On average rev-vdW-DF2 put the 7 from the gas 0.56 eV (77%) too low, the 5 splittings on the surface 0.29 eV (31%) too low and the 3 recombinations 0.28 eV (22%) too high. In rev-vdW-DF2, 29 differences between them of over 0.2 eV (0.87 on average) were 58% off, and 86% had the right sign. So rev-vdW-DF2 missed our pass mark (0.2 eV and 25%, with differences under 50% off and 85% right in sign). RPBE met it. Trends between faces are barely tested. No measured case had a halogen, a precursor or a large ligand, or was on Mo or a silicide.", "That check is of clean faces. Among spectators only two values were checked, water's binding among O on Ru and CO's barrier to burning among O on Rh (with 0.44 of a layer, against the measured 0.5), and the mean absolute error was 0.18 eV (20% of the mean size) in rev-vdW-DF2, 0.33 (37%) in r²SCAN+rVV10, 0.18 (21%) in optB88-vdW and 0.27 (30%) in RPBE. These are too few for a pass.", "A lower arrangement may exist. A fragment that is no step's reactant has seldom had such a start.", "Of 161 random states and tops on covered faces, a search twice as long from another seed found one lower by over 0.1 eV for 29 (18%), by 1.12 eV at most, and only a higher one for 25. It found one for 1 of the 2 that had none.", "In 14 random cases with no spin in the narrower cells, VASP's r²SCAN+rVV10 gave the saddles' heights over their two ends within 0.008 eV of this program's on average (1.0% of their mean size), and 0.04 eV at worst."], "outcome": "The top is a saddle that was converged on DFT's forces, with a negative curvature along its mode. DFT relaxations from its two sides gave the structures before and after it. Those could stop at 0.05 eV/Å, so either may be a shelf and no true minimum.", "top_above_the_reactants_eV": {"covered": {"rev-vdW-DF2": 0.22, "r²SCAN+rVV10": 0.16, "optB88-vdW": 0.26, "RPBE": 0.59, "range": "0.43 eV, 140% of their mean size (0.10 eV without RPBE)"}, "clean": {"rev-vdW-DF2": 0.26, "r²SCAN+rVV10": 0.23, "optB88-vdW": 0.25, "RPBE": 0.57}}, "top_above_the_free_molecule_eV": {"covered": {"rev-vdW-DF2": -0.57, "r²SCAN+rVV10": -0.74, "optB88-vdW": -0.65, "RPBE": 0.49, "range": "1.23 eV, 201% of their mean size (0.17 eV without RPBE)", "signs": "differ, but only by RPBE's"}, "clean": {"rev-vdW-DF2": -0.58, "r²SCAN+rVV10": -0.79, "optB88-vdW": -0.61, "RPBE": 0.38}}, "top_above_the_products_eV": {"covered": {"rev-vdW-DF2": 0.71, "r²SCAN+rVV10": 0.76, "optB88-vdW": 0.71, "RPBE": 0.77, "range": "0.06 eV, 8% of their mean size (0.05 eV without RPBE)"}}, "reaction_energy_eV": {"covered": {"rev-vdW-DF2": -0.49, "r²SCAN+rVV10": -0.6, "optB88-vdW": -0.45, "RPBE": -0.17, "range": "0.43 eV, 101% of their mean size (0.15 eV without RPBE)", "signs": "agree"}}, "rise_of_the_top_from_the_clean_face_eV": {"rev-vdW-DF2": 0.01, "r²SCAN+rVV10": 0.05, "optB88-vdW": -0.04, "RPBE": 0.11, "range": "0.15 eV, of values near zero (0.09 eV without RPBE)", "signs": "differ"}, "rates": {"about": "By transition-state theory, at kT/h over the highest in free energy of the top and the two sides, with no tunnelling, diffusion or count of equivalent paths. Where two fragments meet, a constant is per site, and is to be multiplied by both coverages. The adsorbate's atoms vibrate harmonically on a rigid slab, with imaginary modes and those under 50 cm⁻¹ raised to that, which understates the entropy of what is loosely bound. They leave out the layer's own vibrations and the entropy of its arrangements.", "°C": [200, 300, 400], "forward": {"rev-vdW-DF2_zero_point_change_to_the_top_eV": -0.04, "rev-vdW-DF2_prefactor_over_the_top_at_300_°C_per_s": "1.0e+12", "log10_rate_constant_per_s": {"rev-vdW-DF2": [10.1, 10.5, 10.8], "r²SCAN+rVV10": [10.7, 11.0, 11.2], "optB88-vdW": [9.6, 10.1, 10.4], "RPBE": [6.1, 7.2, 7.9], "range": [4.6, 3.8, 3.3], "range_without_RPBE": [1.1, 0.9, 0.8]}}, "backward": {"rev-vdW-DF2_zero_point_change_to_the_top_eV": 0.04, "rev-vdW-DF2_prefactor_over_the_top_at_300_°C_per_s": "1.2e+12", "log10_rate_constant_per_s": {"rev-vdW-DF2": [4.1, 5.5, 6.4], "r²SCAN+rVV10": [3.5, 5.0, 6.0], "optB88-vdW": [4.1, 5.4, 6.4], "RPBE": [3.5, 5.0, 6.0], "range": [0.6, 0.5, 0.4], "range_without_RPBE": [0.6, 0.5, 0.4]}}, "from_the_gas": {"about": "Of an ideal gas that is trapped at every collision, and then either leaves or takes this step, on 15 sites a nm². It assumes a free way to where the path begins, which may be a ready hole in the layer, so the real chance may be orders of magnitude lower.", "collisions_per_site_and_s_at_10_Pa": [12000.0, 11000.0, 10000.0], "log10_chance_per_collision_if_the_way_in_is_free": {"rev-vdW-DF2": [0.0, -0.1, -0.4], "r²SCAN+rVV10": [0.0, 0.0, 0.0], "optB88-vdW": [0.0, 0.0, -0.2], "RPBE": [-9.9, -8.9, -8.2], "range": [9.9, 8.9, 8.2], "range_without_RPBE": [0.0, 0.1, 0.4]}}}, "in_rev-vdW-DF2": {"apart": {"HCOOH*": "O to 1 Ru", "HCO*": "C to 1 Ru; O to 1 Ru", "OH*": "O to 3 Ru"}, "along_the_path": {"before": {"eV_against_the_top_on_the_structures_mesh": -0.16, "parting_C2–O4_Å": 1.51, "bonded": "O to 1 Ru (×2); C to 1 Ru"}, "top": {"eV_against_the_top_on_the_structures_mesh": 0.0, "parting_C2–O4_Å": 1.93, "bonded": "O to 1 Ru (×2); C to 1 Ru"}, "after": {"eV_against_the_top_on_the_structures_mesh": -0.51, "parting_C2–O4_Å": 3.52, "bonded": "O to 1 Ru; C to 1 Ru; O to 2 Ru"}}, "at_the_top": {"bonds_to_the_slab_Å": {"O1–Ru(s)": [2.12], "C2–Ru(s)": [2.09], "O4–Ru(s)": [2.09]}, "own_bonds_Å": {"O1–C2": 1.29, "C2–H3": 1.11, "O4–H5": 0.98}, "bader_charge_e": -0.8, "bader_charges_e": {"O1": -1.08, "C2": 0.68, "H3": 0.05, "O4": -0.98, "H5": 0.53}, "work_function_eV": {"the_layer_alone": 3.85, "with_it": 3.88}, "wavenumbers_cm-1": "297i 131 179 195 354 378 411 499 700 769 927 1180 1252 2874 3592", "to_the_nearest_spectators_Å": ["O4–C(l) 2.94", "O4–H(l) 3.63"], "structure_Å": "O1 0.00 0.00 1.91; C2 0.20 -1.27 1.82; H3 0.52 -1.79 2.74; O4 -1.61 -1.92 1.96; H5 -2.01 -1.10 2.30; Ru(s) -0.48 0.42 -0.11; Ru(s) 0.81 -1.94 -0.06; Ru(s) -1.89 -1.95 -0.11; C(l) -1.84 -4.84 1.70; H(l) -5.21 -2.33 2.12"}}, "notes": ["Some of the clean face's values are from a cell of another width."], "doubts": ["The barrier to getting through the layer from the gas has no estimate here, and may be what limits this step.", "Some of these results are doubtful; see the notes after them."], "notes_on_the_results": {"doubts": ["In rev-vdW-DF2 3 of 4 starts of HCO* didn't stay as they were. The lowest of those became CO* + H*, 1.03 eV below the given state, which may be short-lived."]}, "run_times": ["a search for a fragment's layers with the learned potential PET-MAD (244 atoms): 5,777 s on 16 vCPUs (AMD EPYC).", "anneals by molecular dynamics, and relaxations with a learned potential, and not DFT (136 atoms): 109 s on one shared H100.", "relaxations with a learned potential, and not DFT (136 atoms): 1 s on one shared H100.", "rev-vdW-DF2 relaxation of a slab in our DFT code, 4 runs (136 atoms): 282 to 364 s each on 16 vCPUs (AMD EPYC).", "rev-vdW-DF2 single point on a slab in our DFT code, with a search for lower electronic states, 4 runs (136 to 141 atoms): 92 to 1,202 s each on 16 vCPUs (AMD EPYC, Intel Xeon).", "a search for a fragment's poses with the learned potential PET-MAD (105 atoms): 618 s on 16 vCPUs (AMD EPYC).", "a search for a step's saddles with the learned potential PET-MAD, 2 runs (105 to 141 atoms): 1,426 to 1,603 s each on 16 vCPUs (AMD EPYC, Intel Xeon).", "a search for a fragment's poses among spectators with the learned potential PET-MAD (141 atoms): 555 s on 16 vCPUs (AMD EPYC).", "rev-vdW-DF2 search for a saddle and its ends in our DFT code, with the learned potential PET-MAD choosing the steps (141 atoms): 1,773 s on 16 vCPUs (AMD EPYC).", "r²SCAN+rVV10 single point on a slab in our DFT code, with a search for lower electronic states, 2 runs (136 to 141 atoms): 489 to 515 s each on 16 vCPUs (AMD EPYC, Intel Xeon).", "optB88-vdW single point on a slab in our DFT code, with a search for lower electronic states, 2 runs (136 to 141 atoms): 145 to 155 s each on 16 vCPUs (AMD EPYC, Intel Xeon).", "RPBE single point on a slab in our DFT code, with a search for lower electronic states, 2 runs (136 to 141 atoms): 117 to 139 s each on 16 vCPUs (AMD EPYC).", "rev-vdW-DF2 force constants of an adsorbate by finite differences in our DFT code (141 atoms): 3,353 s on 16 vCPUs (Intel Xeon)."]}